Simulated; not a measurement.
{"guest": "N", "face": "Ti₅Si₃(0001)", "about": "N on the face and between the atoms under it. That bears on whether it gathers at the face of a growing film of Ti5Si3, or is buried in it. The face was cut from the crystal with a = 7.44, c = 5.10 Å, with Si and Ti outermost. In r²SCAN+rVV10 a thinner clean slab has a lower magnetic state, which isn't used.", "coverage": "1 N atom in the cell, or 2.1 on each nm²", "method": "Plane-wave PAW DFT in VASP 6.6.1, with its usual datasets at 450 eV. rev-vdW-DF2 made the structures, from the proposals of the learned potential PET-MAD. RPBE, BEEF-vdW and r²SCAN+rVV10 are single points on those, with all lengths scaled to each one's own lattice. The face is an ideal one, in a small cell with no other defect, and energies are electronic unless they say otherwise. The slab is Ti28Si18, 12.8 Å thick with its lowest 16 atoms held, in a cell of 0.48 nm² by 26.3 Å. Its k-mesh is 3×3 for structures and 5×5 for energies, which are extrapolated from a Gaussian smearing of 0.2 eV, and have a dipole correction. The slab's runs have no spin, and each state was tested for a magnet from one start in rev-vdW-DF2. Against rev-vdW-DF2's, lengths are +1.1% in RPBE, +0.2% in BEEF-vdW, +0.0% in r²SCAN+rVV10. A depth is measured from the surface that a ball of radius 4 Å traces as it rolls over the film's nuclei. An atom is on the face where that is negative, shallow down to 2.15 Å, and deep from there to 4.3 Å.", "search": "PET-MAD relaxed 206 starts of the atom, on the face and under it, and found 24 minima that leave the other atoms on their sites. DFT relaxed the lowest few of each zone. A zone's state is the lowest that ended there. Any structure in which whole planes of the film had slid was set aside, even if lower, since these values are for the unfaulted film. PET-MAD then tried 14 bands between near minima, and 48 pushes of the atom. A top is the highest saddle that DFT converged on the lowest route that was found between two states, and was followed down on both sides. A route may begin at any site on the face whose depth is less than −0.8 Å, since moves along the face are taken to be easier. A lower state or route may exist, and a hop this near the face needn't have the bulk's barrier.", "known_errors": ["Our check against measurements, mostly quoted ones, had only lone atoms in pure metals, with no halogen and only two on a lattice site. It added the interstitials' zero-point energies. For the deepest H's energy against the enthalpy of solution in the bulk, in 14 cases (H), rev-vdW-DF2 was off by a mean 0.11 eV (24% of their mean size), and by 21% in the changes between them, which met our mark. The first figure is 42% in RPBE, 52% in BEEF-vdW and 23% in r²SCAN+rVV10. For the face's state against the deepest, beside the enthalpy of segregation, in 15 cases (C, S, Si and H), rev-vdW-DF2 was off by a mean 0.29 eV (23% of their mean size), and by 56% in the changes between them, which missed our mark. The first figure is 25% in RPBE, 25% in BEEF-vdW and 30% in r²SCAN+rVV10. Those on a lattice site were off by 0.70 eV (50%) and 0.75 eV (79%), against measurements that we had marked beforehand as weak.", "For the barriers against measured ones, most of which are of diffusion in the bulk and were set beside the inner hop's, in 15 cases (C, H, N and O), rev-vdW-DF2 was off by a mean 0.24 eV (18% of their mean size), and by 34% in the changes between them, which missed our mark. The first figure is 17% in RPBE, 19% in BEEF-vdW and 19% in r²SCAN+rVV10.", "In random samples, the differences between a case's states and tops moved by a mean 0.01 eV (1% of their mean size) and at most 0.10 eV, in 174 cases, with two more k-points each way in rev-vdW-DF2. Lone atoms' formation energies then moved by a mean 0.01 eV (1% of their mean size) and at most 0.14 eV, in 171 cases. The Bader charges' grid wasn't tested.", "Our DFT code, a second code with its own datasets, differed on the energies between states and tops by a mean 0.02 eV (1% of their mean size) and at most 0.14 eV, in 122 cases, and in r²SCAN+rVV10 by a mean 0.02 eV (1% of their mean size) and at most 0.15 eV, in 122 cases. It didn't repeat the formation energies.", "On lattice sites, a larger slab moved those differences in rev-vdW-DF2 by a mean 0.11 eV (13% of their mean size) and at most 0.53 eV, in 18 cases, and the formation energies by a mean 0.09 eV (5% of their mean size) and at most 0.59 eV, in 20 cases.", "Between the atoms, a larger slab moved those differences in rev-vdW-DF2 by a mean 0.08 eV (4% of their mean size) and at most 0.37 eV, in 9 cases, and the formation energies by a mean 0.05 eV (4% of their mean size) and at most 0.20 eV, in 9 cases.", "With three times the starts, on the same potential, 1 of 119 states and 1 of 15 tops were new or over 0.05 eV lower."], "states": {"on the face": {"formation_energy_eV": {"from": "NH3 less 3/2 H2, in the gas", "rev-vdW-DF2": -1.73, "RPBE": -1.27, "BEEF-vdW": -1.51, "r²SCAN+rVV10": -1.7, "range": "0.46 eV, 30% of their mean size", "signs": "agree"}, "in_rev-vdW-DF2": {"depth_Å": -1.21, "height_over_the_clean_face's_outermost_atoms_Å": 0.74, "nearest_neighbours_Å": {"Ti": [1.9, 1.9, 1.9]}, "bader_charge_e": -1.39, "largest_move_of_a_film_atom_Å": 0.21, "strain_energy_of_the_film_without_its_guests_on_the_structures_mesh_eV": 0.42, "wavenumbers_cm-1": "352 359 482", "it_and_its_neighbours_Å": "N 0.00 0.00 0.74; Ti -0.86 -1.48 -0.09; Ti 1.71 0.00 -0.09; Ti -0.85 1.48 -0.09"}}, "shallow": {"formation_energy_eV": {"from": "NH3 less 3/2 H2, in the gas", "rev-vdW-DF2": -3.54, "RPBE": -2.65, "BEEF-vdW": -3.07, "r²SCAN+rVV10": -3.48, "range": "0.89 eV, 28% of their mean size", "signs": "agree"}, "energy_over_that_on_the_face_eV": {"rev-vdW-DF2": -1.81, "RPBE": -1.38, "BEEF-vdW": -1.56, "r²SCAN+rVV10": -1.79, "range": "0.43 eV, 26% of their mean size", "signs": "agree"}, "in_rev-vdW-DF2": {"depth_Å": 0.69, "height_over_the_clean_face's_outermost_atoms_Å": -1.35, "nearest_neighbours_Å": {"Ti": [2.07, 2.07, 2.07, 2.17, 2.17, 2.17]}, "bader_charge_e": -1.73, "largest_move_of_a_film_atom_Å": 0.15, "strain_energy_of_the_film_without_its_guests_on_the_structures_mesh_eV": 0.2, "wavenumbers_cm-1": "458 504 506", "it_and_its_neighbours_Å": "N 0.00 0.00 -1.35; Ti -0.88 -1.52 -0.25; Ti -0.88 1.52 -0.25; Ti 1.76 0.00 -0.25; Ti -1.77 0.00 -2.60; Ti 0.89 -1.54 -2.60; Ti 0.89 1.53 -2.60"}}, "deep": {"formation_energy_eV": {"from": "NH3 less 3/2 H2, in the gas", "rev-vdW-DF2": -3.43, "RPBE": -2.54, "BEEF-vdW": -2.97, "r²SCAN+rVV10": -3.37, "range": "0.89 eV, 29% of their mean size", "signs": "agree"}, "energy_over_that_on_the_face_eV": {"rev-vdW-DF2": -1.7, "RPBE": -1.27, "BEEF-vdW": -1.46, "r²SCAN+rVV10": -1.67, "range": "0.43 eV, 28% of their mean size", "signs": "agree"}, "in_rev-vdW-DF2": {"depth_Å": 3.17, "height_over_the_clean_face's_outermost_atoms_Å": -3.86, "nearest_neighbours_Å": {"Ti": [2.13, 2.13, 2.13, 2.15, 2.15, 2.15]}, "bader_charge_e": -1.71, "largest_move_of_a_film_atom_Å": 0.1, "strain_energy_of_the_film_without_its_guests_on_the_structures_mesh_eV": 0.24, "wavenumbers_cm-1": "466 481 487", "it_and_its_neighbours_Å": "N 0.00 0.00 -3.86; Ti -1.75 0.00 -2.64; Ti 0.87 1.51 -2.64; Ti 0.87 -1.51 -2.64; Ti 1.77 0.00 -5.08; Ti -0.88 -1.53 -5.08; Ti -0.88 1.53 -5.08"}}}, "barriers": {"rates": "By transition-state theory for one atom, at kT/h over the highest in free energy of the top and the two states, with no tunnelling or count of equivalent paths. Only that atom vibrates, harmonically and as in rev-vdW-DF2, with modes under 50 cm⁻¹ raised to that. At a top it has the two modes across its own motion.", "°C": [200, 300, 400], "from the face to the shallow state": {"route": "PET-MAD's route has 1 saddle. DFT tried the tops of 2 routes.", "inward": {"barrier_eV": {"rev-vdW-DF2": 0.39, "RPBE": 0.59, "BEEF-vdW": 0.56, "r²SCAN+rVV10": 0.54, "range": "0.20 eV, 38% of their mean size"}, "rev-vdW-DF2_zero_point_change_to_the_top_eV": -0.01, "rev-vdW-DF2_prefactor_at_300_°C_per_s": "5.8e+12", "log10_rate_constant_per_s": {"rev-vdW-DF2": [8.7, 9.4, 9.9], "RPBE": [6.5, 7.6, 8.4], "BEEF-vdW": [6.8, 7.9, 8.6], "r²SCAN+rVV10": [7.0, 8.1, 8.8], "range": [2.2, 1.8, 1.5]}}, "outward": {"barrier_eV": {"rev-vdW-DF2": 2.2, "RPBE": 1.97, "BEEF-vdW": 2.12, "r²SCAN+rVV10": 2.33, "range": "0.36 eV, 17% of their mean size"}, "rev-vdW-DF2_zero_point_change_to_the_top_eV": -0.03, "rev-vdW-DF2_prefactor_at_300_°C_per_s": "8.4e+12", "log10_rate_constant_per_s": {"rev-vdW-DF2": [-10.3, -6.2, -3.3], "RPBE": [-7.9, -4.2, -1.6], "BEEF-vdW": [-9.4, -5.5, -2.7], "r²SCAN+rVV10": [-11.7, -7.4, -4.3], "range": [3.8, 3.2, 2.7]}}, "top_in_rev-vdW-DF2": {"depth_Å": -0.18, "height_over_the_clean_face's_outermost_atoms_Å": -0.37, "nearest_neighbours_Å": {"Ti": [1.89, 1.89, 2.04, 2.15], "Si": [2.24]}, "bader_charge_e": -1.6, "largest_move_of_a_film_atom_Å": 0.73, "strain_energy_of_the_film_without_its_guests_on_the_structures_mesh_eV": 0.63, "wavenumbers_cm-1": "371 693", "it_and_its_neighbours_Å": "N 0.00 0.00 -0.37; Ti -0.28 -1.83 -0.02; Ti -0.28 1.83 -0.02; Ti 2.04 0.00 -0.46; Ti -0.97 0.00 -2.29; Si -2.17 0.00 0.16"}, "minima_on_its_two_sides_in_rev-vdW-DF2": {"outer": {"is": "on the face", "depth_Å": -0.5, "eV_against_the_top_on_the_structures_mesh": -0.12}, "inner": {"is": "shallow", "depth_Å": 0.69, "eV_against_the_top_on_the_structures_mesh": -2.23}}}, "from the shallow state to the deep state": {"route": "PET-MAD's route has 1 saddle.", "inward": {"barrier_eV": {"rev-vdW-DF2": 3.4, "RPBE": 3.18, "BEEF-vdW": 3.34, "r²SCAN+rVV10": 3.59, "range": "0.41 eV, 12% of their mean size"}, "rev-vdW-DF2_zero_point_change_to_the_top_eV": -0.02, "rev-vdW-DF2_prefactor_at_300_°C_per_s": "8.1e+12", "log10_rate_constant_per_s": {"rev-vdW-DF2": [-23.2, -16.8, -12.4], "RPBE": [-20.8, -14.9, -10.7], "BEEF-vdW": [-22.4, -16.2, -11.9], "r²SCAN+rVV10": [-25.2, -18.5, -13.8], "range": [4.4, 3.6, 3.1]}}, "outward": {"barrier_eV": {"rev-vdW-DF2": 3.29, "RPBE": 3.07, "BEEF-vdW": 3.23, "r²SCAN+rVV10": 3.48, "range": "0.41 eV, 13% of their mean size"}, "rev-vdW-DF2_zero_point_change_to_the_top_eV": -0.02, "rev-vdW-DF2_prefactor_at_300_°C_per_s": "7.8e+12", "log10_rate_constant_per_s": {"rev-vdW-DF2": [-22.0, -15.9, -11.6], "RPBE": [-19.6, -13.9, -9.9], "BEEF-vdW": [-21.4, -15.4, -11.1], "r²SCAN+rVV10": [-24.0, -17.5, -13.0], "range": [4.4, 3.6, 3.1]}}, "top_in_rev-vdW-DF2": {"depth_Å": 1.89, "height_over_the_clean_face's_outermost_atoms_Å": -2.56, "nearest_neighbours_Å": {"Ti": [1.88, 1.88, 2.01, 2.2]}, "bader_charge_e": -1.55, "largest_move_of_a_film_atom_Å": 0.6, "strain_energy_of_the_film_without_its_guests_on_the_structures_mesh_eV": 1.04, "wavenumbers_cm-1": "394 708", "it_and_its_neighbours_Å": "N 0.00 0.00 -2.56; Ti 1.36 -1.30 -2.61; Ti -1.80 0.53 -2.61; Ti 1.00 1.73 -2.44; Ti -0.43 -0.75 -0.53"}, "minima_on_its_two_sides_in_rev-vdW-DF2": {"outer": {"is": "shallow", "depth_Å": 0.69, "eV_against_the_top_on_the_structures_mesh": -3.39}, "inner": {"is": "deep", "depth_Å": 3.17, "eV_against_the_top_on_the_structures_mesh": -3.27}}}}, "run_times": ["rev-vdW-DF2 single points on a crystal at several volumes in VASP (16 atoms): 1,258 s on 16 vCPUs (Intel Xeon).", "RPBE single points on a crystal at several volumes in VASP (16 atoms): 595 s on 16 vCPUs (AMD EPYC).", "BEEF-vdW single points on a crystal at several volumes in VASP (16 atoms): 1,285 s on 16 vCPUs (Intel Xeon).", "r²SCAN+rVV10 single points on a crystal at several volumes in VASP (16 atoms): 1,272 s on 16 vCPUs (Intel Xeon).", "a search with the learned potential PET-MAD, 6 runs (46 to 47 atoms): 5 to 1,105 s each on 16 vCPUs (AMD EPYC).", "rev-vdW-DF2 relaxation of a slab in VASP, with the learned potential PET-MAD choosing the steps, 8 runs (46 to 47 atoms): 660 to 1,498 s each on 16 vCPUs (AMD EPYC, Intel Xeon).", "rev-vdW-DF2 single point on a slab in VASP, with Bader's charges by critic2, 6 runs (46 to 47 atoms): 664 to 1,152 s each on 16 vCPUs (AMD EPYC, Intel Xeon).", "RPBE, BEEF-vdW and r²SCAN+rVV10 single points on a slab in VASP, 6 runs (46 to 47 atoms): 3,726 to 5,085 s each on 16 vCPUs (AMD EPYC, Intel Xeon).", "rev-vdW-DF2 test for spin in VASP (46 atoms): 6,282 s on 16 vCPUs (Intel Xeon).", "rev-vdW-DF2 test for spin, force constants of a guest, and single point without it in VASP, 5 runs (47 atoms): 2,247 to 9,078 s each on 16 vCPUs (AMD EPYC, Intel Xeon).", "rev-vdW-DF2 search for a saddle in VASP, with the learned potential PET-MAD choosing the steps, 3 runs (47 atoms): 994 to 1,304 s each on 16 vCPUs (AMD EPYC, Intel Xeon).", "rev-vdW-DF2 relaxations from a saddle's two sides in VASP, with the learned potential PET-MAD choosing the steps, 2 runs (47 atoms): 1,828 to 2,940 s each on 16 vCPUs (AMD EPYC, Intel Xeon).", "rev-vdW-DF2 relaxation of a molecule, and its single points in four functionals, in VASP, 2 runs (2 to 4 atoms): 132 to 197 s each on 16 vCPUs (AMD EPYC, Intel Xeon)."]}